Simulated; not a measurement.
{"formula": "AlSiSe", "space_group": "R-3m", "property": "large polarons", "method": {"name": "r²SCAN+rVV10, by Fröhlich's model and Feynman's solution of it, from the band masses, the Born charges and the vibrations at Γ, with the response to a field in r²SCAN", "program": "dft", "known_error": "In our tests on six simple semiconductors and halides, the electrons' coupling lay within 20% of the value that follows from measurements in five (listed by Devreese, arXiv:cond-mat/0004497) and was half of it in CuCl (whose measured phonon we took from memory), and holes, edges of d or f bands and compounds of Pb, Bi or Po weren't tested."}, "notes": ["Spin–orbit coupling is left out. Where an edge is made of the levels of Se, other than s levels, it can change that carrier's mass severalfold, and the other values change with the mass.", "Masses are in electron masses, at the polar phonons' energy from each band edge, and α is the Fröhlich coupling. The model leaves out short-range forces, which can trap a carrier whatever its α.", "Here k is in the reciprocal vectors of the cell that is given.", "The remaining notes are on the crystal's structure and ground state.", "The gap in r²SCAN+rVV10 is typically 20 to 30% too narrow, by our tests."], "caution": "Some of these results are doubtful; see the notes after them.", "values": {"electron_frohlich_coupling": 0.374, "electron_polaron_binding_meV": 16, "electron_polaron_mass_m_e": 0.7, "hole_frohlich_coupling": 0.392, "hole_polaron_binding_meV": 16, "hole_polaron_mass_m_e": 0.49, "mean_longitudinal_polar_phonon_meV": 41}, "structure": {"cell": {"a": 3.802, "c": 33.659}, "sites": [["Al", "6c", 0, 0, 0.2508], ["Si", "6c", 0, 0, 0.1787], ["Se", "6c", 0, 0, 0.3831]], "relaxed_in": "r²SCAN+rVV10", "starting_structure": "a calculated one, made by putting other elements into a structure from the Materials Project or the Crystallography Open Database and relaxing it with the learned potential PET-OMat"}, "ground_state": {"method": "r²SCAN+rVV10", "program": "dft", "energy_above_hull_meV_per_atom": 0, "magnetic_order": "none"}, "notes_on_the_results": {"notes": ["ε∞ is 7.05 and ε₀ is 8.60, and 1/ε∞ − 1/ε₀, as a mean over directions, is 0.0245. The longitudinal polar modes that screen most lie between 39 and 56 meV.", "Electrons, at the zone-boundary point k = (0, 0.5, 1): the conductivity mass is 0.65, and α uses ⟨√m⟩² = 0.72. Summed over the polar modes, α is 0.37, and with a mean phonon of 41 meV the length √(ħ/2mω) is 11.3 Å. The polaron is bound by 15.6 meV, and its mass is 0.70. With the band's anisotropy, the coupling is taken to add to the polaron's mass as α = 0.44 would in a round band. By direction and band, the masses run from about 0.41 to 2.0 or more, so one mass stands for them only roughly.", "Holes, at the zone-boundary point k = (0, 0, 1.5): the conductivity mass is 0.44, and α uses ⟨√m⟩² = 0.70. Summed over the polar modes, α is 0.39, and with a mean phonon of 41 meV the length √(ħ/2mω) is 11.5 Å. The polaron is bound by 16.2 meV, and its mass is 0.49. With the band's anisotropy, the coupling is taken to add to the polaron's mass as α = 0.61 would in a round band. By direction and band, the masses run from about 0.15 to 2.2 or more, so one mass stands for them only roughly.", "With so narrow a calculated gap, ε∞ and a light band's mass can be far off, and the polarons' values with them."]}, "run_times": {"this_property": ["r²SCAN+rVV10 finite-difference Γ-point phonons with their ground state (6 atoms, 98 k-points): 15 s on 16 vCPUs (AMD EPYC).", "r²SCAN DFPT permittivity and Born charges with their ground state (6 atoms, 98 k-points, 392-point k-mesh for the density and further k-points of its own for the field's response): 52 s on 4 vCPUs (AMD EPYC).", "r²SCAN+rVV10 single point with band energies, 2 runs (6 atoms, 100 k-points): 12 s (bands at 56 k-points) and 14 s (bands at 98 k-points) on 4 vCPUs (Intel Xeon).", "Together these used 9.2 vCPU-minutes."]}}